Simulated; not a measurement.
{"film": "amorphous In–Ga–Zn oxide (In:Ga:Zn = 1:4:1)", "defect": "one Cl in place of an O", "series": "Cl atoms in place of O in amorphous In–Ga–Zn oxide (In:Ga:Zn = 1:4:1), from site to site", "method": "Plane-wave PAW DFT in our DFT code, at the one k-point (¼, ¼, ¼) and at the film's own fixed lattice. r²SCAN found the structures, with the middle of a smooth cutoff at 330 eV in the searches and then at 540 eV. HSE06, DD-PBE0 and HISS are single points at those structures, at 510 eV. DD-PBE0 has 1/ε∞ = 0.294 of exact exchange, by the film's calculated ε∞, and HISS is a double range-separated hybrid. An even number of electrons was relaxed without spin, and then tested for a lower magnetic state in r²SCAN, but not in the hybrids. \"HSE06, relaxed\" is no single point, but has each structure converged again in HSE06. At each charge DFT relaxed starting structures about the site. Where a first round of those gave a form of the wanted sort, with an even number of electrons, a learned potential proposed more. The lowest form of that sort was taken, which needn't be the lowest in the cell. Where hops were searched, it then settled, step by step, into any lower minimum that it reaches with its charge kept, either over less than 0.2 eV or, if that minimum is no hop away, by a way no higher than its lowest hop. The film wasn't annealed about it. At +1 it's the ion Cl⁻ at the chosen O's site, or within 2.5 Å of it. At −1, r²SCAN searched for a form that traps two further electrons on metals, of which one lies within 4.2 Å of that site or of the ion. Where there is none, or the level (+1/−1) lies over the conduction edge, it's a shallow donor as far as this search shows, and any such trap is at most metastable. Its starts had the ion at or beside its site, so that form and level are for an ion that has had no time to diffuse away. Parting into a neutral vacancy and a distant ion is often lower, and is estimated apart, where both were calculated. That adds the vacancy's formation energy to that of the added ion that is its cell's lowest in r²SCAN, with no interaction or barrier. Charge 0 wasn't searched, since all three traps of one electron that we tested gave it to the band in a larger cell. A formation energy has the Fermi level at the same method's conduction edge, counts Cl from ½Cl₂ and O from ½O₂ at rest, and has Kumagai and Oba's correction for a charge's images. A level (q/q′) is the Fermi level at which those charges' lowest forms tie. Unless they say otherwise, levels are counted from the same method's conduction edge in the perfect cell, with its atoms at rest, so a positive one is in the band. The valence edge is that cell's highest filled level, and a level under it means that the holes would rather be in the band. Two charges' forms may lie at different places, and what is calculated from both then includes the energy of that move. The edges are from a 2×2×2 mesh through Γ. Electrons that spread over more than a quarter of the atoms are the band's, and give no value. Atoms' charges and spins, lengths and harmonic wavenumbers are r²SCAN's, the last with all but the defect's own atoms held. A free energy adds the ideal gases, those atoms' modes and an O₂'s spin states, less the chosen O's three modes for each O of the film that those atoms include or replace, and no other change in the film's vibrations or edges. To see whether the glass itself had relaxed, each of r²SCAN's forms was undone and relaxed, which can miss a gain. A form one hop away wasn't, and may include one. It's the end of a hop that was recorded, and others may end lower. In, Ga and Zn count as bonded to O, F or N within 2.65, 2.35 and 2.5 Å, and to Cl within 0.35 more. Two anions are bonded within 2.1 Å, or 2.3 with Cl. A metal's count of O leaves out an added O₂. Its bond to O is broken or made if it passes that length by 0.15 Å on both sides. Coordinates are in Å from the middle of the defect's anions, or from the O that has most of a lone hole, as are a form's distances to the chosen site and to other forms. The film's change leaves out any atom that is added or taken out, with its bonds.", "film's_making": "The film is modelled by 8 cubic, periodic and stoichiometric cells of 174 atoms, with no surface and no hydrogen of their own. A learned potential cooled each from a melt, at 10 K/ps from 1,900 to 700 K, at no pressure. r²SCAN relaxed the cells to zero pressure, though a cube keeps a shear stress of about 1 GPa, and aged them: it put a vacancy (neutral, and +2) or a proton at each O, or a hydride beside each metal atom, relaxed, undid that and relaxed again, and kept any form that was over 0.04 eV lower with no O–O or metal–metal bond. A wider search can still find lower ones. A sputtered or ALD film isn't made so, and its structure may differ.", "known_errors": "At 30 sites of ten such defects in three compositions, r²SCAN's search was repeated with up to twice the starts and other random shakes. Of their 55 forms, 51 kept their energy within 0.05 eV. The other four differed by 0.3 to 0.5 eV (20 to 35% of r²SCAN's mean gap), two each way, so a search can miss a lower form. The two that fell were among the five traps beside F or Cl, so the level (+1/−1) may well be too high, there by 0.15 eV. In cells four times as large, relaxed again in r²SCAN at the lower cutoff and with no new search, 55 formation energies moved by 0.13 eV, and 39 levels by 0.12 (root mean squares; both about 9% of that gap). Those of charged added O, of two holes and of two trapped electrons moved by up to 0.5. At the same structures, 16 r²SCAN levels differed in VASP by 0.04 eV, and 47 formation energies by 0.08 (root mean squares; 3 and 6% of that gap). At 15 sites this defect's formation energy at +1 was higher there, by 0.13 eV (9%) on average, for a reason that we haven't traced. From each method's conduction edge, 27 two-electron levels of added O, and of N, F or Cl in an O's place, lay on average 0.60 eV higher in r²SCAN than in the RPA with G₀W₀'s edge, and 0.42 higher in HSE06 (20 and 14% of G₀W₀'s gap). DD-PBE0's and HISS's differed from the RPA's by 2 and 4% of it (root mean squares).", "lab_check": "No energy or level of this defect in an amorphous film was compared with a measurement, so those and their trends with composition are unchecked. In crystals, the enthalpies of making ZnCl₂, GaCl₃ and InCl₃ from their metals' oxides and Cl₂, with O₂ given off, were compared with measured ones, at 298 K and with r²SCAN's harmonic modes. HSE06's were 0.06 eV off for each Cl (a root mean square; 25% of these small enthalpies), within our bar of 0.2 eV, r²SCAN's 28%, DD-PBE0's 24% and HISS's 9%. HSE06's changes between metals were off by 12% of the measured changes, within our bar of 50%. None has dispersion, which would lower these open crystals, so errors may cancel there. HSE06's gap of amorphous InGaZnO₄ is 21% under measured ones, and DD-PBE0's and HISS's are 8 to 9% over.", "cell": {"atoms": "In12 Ga48 Zn12 O102", "side_Å": 12.86, "film's_density_g/cm³": 5.53}, "site": "cell 5, site 133 (Ga3Zn), an O that was chosen at random, apart from its cell's others", "that_O_in_the_perfect_film": {"its_metals_(and_how_many_O_each_has)": "Ga at 1.85 Å (4 O), Ga at 1.90 Å (5 O), Ga at 2.13 Å (5 O), Zn at 2.20 Å (5 O)", "Bader_charge_e": -1.32, "electron's_potential_energy_over_the_mean_at_O_eV": 0.06, "atoms_within_3.5_Å_of_it_xyz": "O 0.00 0.00 0.00; Ga 1.53 0.60 -0.84; Ga -0.02 -0.21 1.89; Ga -1.95 0.84 -0.02; Zn -0.60 -0.90 -1.92; O -2.10 -0.40 1.36; O -1.89 0.47 -1.86; O -1.14 2.54 0.11; O 1.24 -0.25 -2.50; O 0.22 1.59 2.43; O 2.82 -0.71 -0.55; O 1.64 -1.07 2.25; O 1.83 2.38 -0.86; O 0.12 -3.11 1.11"}, "cell's_gap_eV": {"r²SCAN": 1.69, "HSE06": 2.87, "DD-PBE0": 4.02, "HISS": 3.81, "HSE06, relaxed": 2.9}, "calculated_static_permittivity_in_the_correction": 11.9, "charges": [{"charge": "+1", "starting_structures": "26", "it_is": "a chloride ion", "its_anions": [{"atom": "Cl", "its_metals_(and_how_many_O_each_has)": "Ga at 2.26 Å (3 O), Ga at 2.31 Å (3 O), Zn at 2.64 Å (5 O), Ga at 2.66 Å (4 O)", "Bader_charge_e": -0.62}], "from_the_chosen_site_Å": 0.53, "film's_change": {"furthest_move": "Ga by 0.63 Å", "move_over_0.5_Å": "1 Ga", "bonds_broken": "1 Ga–O", "bonds_made": "2 Zn–O"}, "atoms_within_3.5_Å_xyz": "Cl 0.00 0.00 0.00; Ga 0.40 0.39 2.19; Ga 1.66 1.09 -1.18; Zn -0.86 -0.45 -2.46; Ga -2.31 1.31 -0.13; O -2.52 0.20 1.27; O -1.84 1.06 -1.95; O 0.18 -2.73 0.95; O 1.20 0.19 -2.71; O 2.88 -0.20 -0.71; O 1.86 -0.69 2.31; O -1.28 2.88 0.13; O 0.42 2.17 2.39; Zn 0.74 -3.19 -0.83; O -0.54 -2.39 -2.35; O -0.65 -0.52 3.33; O 1.70 2.85 -0.93; Ga 3.23 -0.79 1.05", "its_own_atoms'_wavenumbers_cm⁻¹": [321, 264, 174], "formation_energy_eV": {"r²SCAN": 2.63, "HSE06": 2.96, "DD-PBE0": 3.41, "HISS": 3.4, "HSE06, relaxed": 2.98}, "of_which_the_images'_correction_in_r²SCAN_eV": 0.11, "to_add_for_a_free_energy_eV": {"against": "1 bar of Cl₂ and 0.2 bar of O₂", "100 °C": -0.03, "250 °C": -0.05}}, {"charge": "−1", "starting_structures": "49, of which 30 shared their charge with a band, or had no bond to hold it", "it_is": "a chloride ion, with two electrons trapped near it", "its_anions": [{"atom": "Cl", "its_metals_(and_how_many_O_each_has)": "Ga at 2.25 Å (3 O), Zn at 2.55 Å (5 O), Ga at 2.58 Å (4 O)", "Bader_charge_e": -0.63}], "trapped_electrons": {"of_the_highest_filled_level": "In with 4 O has 19% (and gains 0.65 e), Ga with 3 O has 16% (and gains 0.57 e)", "closest_of_those_metals": "In–Ga at 2.53 Å, against 3.34 in the perfect film"}, "from_the_chosen_site_Å": 0.69, "film's_change": {"furthest_move": "O by 1.29 Å", "move_over_0.5_Å": "2 O, 1 Ga and 1 Zn", "bonds_broken": "1 In–O, 1 Ga–O and 1 Zn–O", "bonds_made": "2 Zn–O"}, "atoms_within_3.5_Å_xyz": "Cl 0.00 0.00 0.00; Ga 1.63 1.18 -1.02; Zn -0.67 -0.35 -2.43; Ga -2.15 1.40 -0.21; Ga 0.89 0.94 2.52; O 0.38 -2.69 0.86; O -2.66 0.36 1.15; O -1.77 1.12 -2.04; O 1.34 0.29 -2.67; O 1.26 2.41 1.28; O 2.99 -0.02 -0.69; O 2.01 -0.51 2.27; O -0.54 -0.26 3.04; O -1.14 2.98 -0.02; Zn 0.89 -3.07 -0.94; Zn 0.58 -1.95 2.66; O -0.39 -2.30 -2.44", "its_own_atoms'_wavenumbers_cm⁻¹": [296, 233, 178], "trapped_electrons'_Kohn–Sham_level_from_the_conduction_edge_eV": {"r²SCAN": -0.55, "HSE06": -1.23, "DD-PBE0": -2.23, "HISS": -1.81, "HSE06, relaxed": -1.26}, "formation_energy_eV": {"r²SCAN": 3.42, "HSE06": 3.27, "DD-PBE0": 2.82, "HISS": 3.15, "HSE06, relaxed": 3.24}, "of_which_the_images'_correction_in_r²SCAN_eV": 0.09, "to_add_for_a_free_energy_eV": {"against": "1 bar of Cl₂ and 0.2 bar of O₂", "100 °C": -0.04}}], "between_the_charges'_forms_in_r²SCAN_Å": {"+1 and −1": 0.2}, "levels_from_the_conduction_edge_eV": {"(+1/−1)": {"r²SCAN": 0.4, "HSE06": 0.16, "DD-PBE0": -0.29, "HISS": -0.12, "HSE06, relaxed": 0.13}}, "stablest_of_these_charges_at_the_conduction_edge,_before_any_hop": {"r²SCAN": "+1", "HSE06": "+1", "DD-PBE0": "−1", "HISS": "−1", "HSE06, relaxed": "+1"}, "those_methods_agree_on_it": false, "formation_energy_of_this_site's_bare_vacancy,_before_any_settling_elsewhere,_by_charge_eV": {"+2": {"r²SCAN": 3.72, "HSE06": 3.95, "DD-PBE0": 5.0, "HISS": 5.13, "HSE06, relaxed": 3.99}, "0": {"r²SCAN": 3.93, "HSE06": 3.77, "DD-PBE0": 3.88, "HISS": 4.24, "HSE06, relaxed": 3.77}}, "energy_of_filling_it_from_½Cl₂,_with_electrons_at_the_conduction_edge_eV": {"from charge 0 to +1": {"r²SCAN": -1.3, "HSE06": -0.81, "DD-PBE0": -0.46, "HISS": -0.84, "HSE06, relaxed": -0.79}, "from charge +2 to +1": {"r²SCAN": -1.09, "HSE06": -0.99, "DD-PBE0": -1.58, "HISS": -1.73, "HSE06, relaxed": -1.01}}, "if_it_parts_into_that_vacancy_and_a_distant_ion": {"added_ions_compared_in_this_cell": 1, "formation_energy_of_the_lowest_at_−1_eV": {"r²SCAN": -0.75, "HSE06": -0.74, "DD-PBE0": -1.33, "HISS": -1.39, "HSE06, relaxed": -0.76}, "its_sum_with_the_neutral_vacancy's_eV": {"r²SCAN": 3.18, "HSE06": 3.04, "DD-PBE0": 2.55, "HISS": 2.85, "HSE06, relaxed": 3.0}, "that_sum_over_the_searched_form_at_−1_eV": {"r²SCAN": -0.24, "HSE06": -0.24, "DD-PBE0": -0.27, "HISS": -0.3, "HSE06, relaxed": -0.23}, "level_(+1/−1)_with_that_sum,_from_the_conduction_edge_eV": {"r²SCAN": 0.28, "HSE06": 0.04, "DD-PBE0": -0.43, "HISS": -0.27, "HSE06, relaxed": 0.01}}, "notes": ["At charge −1, in r²SCAN, the highest filled level lies within 0.55 eV of the conduction edge, so in a larger cell the band may take its electrons.", "In r²SCAN, HSE06 and relaxed HSE06 it's a shallow donor here, unless the ion can leave its site behind, and this form at −1 is at most metastable."], "note_on_the_runs": "A run of rough relaxations has up to four, with the time of all and the steps of the longest.", "run_times": ["rough r²SCAN relaxations of a search, in our DFT code, 31 runs (174 atoms): 72 to 3,768 s each on 4 vCPUs (AMD EPYC, Intel Xeon).", "relaxations with a learned potential, and not DFT (174 atoms): 7 s on one shared H100.", "r²SCAN relaxation and single point, in our DFT code, 3 runs (174 atoms): 179 to 409 s each on 8 vCPUs (AMD EPYC, Intel Xeon).", "single points in HSE06, DD-PBE0, HISS, with the search for lower states, in our DFT code, 3 runs (174 atoms): 41 to 76 s each on one H100.", "HSE06 relaxation and single point, in our DFT code, 3 runs (174 atoms): 23 s each on one H100.", "r²SCAN force constants by finite differences, in our DFT code, 3 runs (174 atoms): 221 to 1,084 s each on 8 vCPUs (AMD EPYC, Intel Xeon).", "the molecule Cl₂ in each method, with its modes, in our DFT code (2 atoms): 507 s on 8 vCPUs (Intel Xeon).", "the molecule O₂ in each method, in our DFT code (2 atoms): 68 s on one H200.", "single points in r²SCAN, HSE06, DD-PBE0, HISS, with the search for lower states, in our DFT code (174 atoms): 129 s on one H100.", "single points in HSE06, with the search for lower states, in our DFT code (174 atoms): 39 s on one H100."]}